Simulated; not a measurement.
{"formula": "CdInSbTe", "space_group": "R3m", "property": "point defect", "of": {"defect": "Cd vacancy"}, "method": {"name": "HSE06 supercell at one k-point, with the atoms held where r²SCAN+rVV10 left them after a search in PBEsol, and corrected for its size", "program": "VASP 6.6.1, with our DFT code for the band gap and the permittivities, and pydefect 0.10.1 for the correction", "known_error": "This sort of defect wasn't checked systematically, but donors' levels deeper than 0.1 eV were 0.3 eV from measured ones on average, and anion vacancies' 0.5 eV; it binds localised holes less deeply than our study in r²SCAN, by up to 2 eV in the widest gaps."}, "notes": ["At a charge of 0 or above, the vacancy's holes can bond the anions around it in many ways. So further starting structures brought those anions together, or moved one towards the empty site. The most promising new structures, if any, were also relaxed in r²SCAN+rVV10, and count where it finds them clearly lower. A still lower one isn't ruled out.", "The remaining notes are on the crystal's structure and ground state.", "The ground state's two gaps alone don't show whether spin–orbit coupling has inverted the bands.", "Without spin–orbit coupling, a narrow gap in r²SCAN+rVV10 of a compound of Sb, Te, Hg or Tl can be too wide as well as too narrow.", "With spin–orbit coupling a gap in r²SCAN+rVV10 is usually too narrow, unless the bands are inverted, so it needn't be nearer the real one than the gap without."], "caution": "Some of these results are doubtful; see the notes after them.", "structure": {"cell": {"a": 4.605, "c": 22.666}, "sites": [["Cd", "3a", 0, 0, 0], ["In", "3a", 0, 0, 0.4961], ["Sb", "3a", 0, 0, 0.123], ["Te", "3a", 0, 0, 0.6217]], "relaxed_in": "r²SCAN+rVV10", "starting_structure": "a calculated one, made by putting other elements into a structure from the Materials Project or the Crystallography Open Database and relaxing it with the learned potential PET-OMat"}, "values": {"host_band_gap_eV": 0.81, "stable_charges": [0, -1, -2], "further_charges_may_be_stable": true, "transition_levels": [{"charges": "0/-1", "above_valence_band_eV": null, "below_conduction_band_eV": null}, {"charges": "-1/-2", "above_valence_band_eV": null, "below_conduction_band_eV": null}]}, "ground_state": {"method": "r²SCAN+rVV10", "program": "our DFT code", "energy_above_hull_meV_per_atom": 17, "magnetic_order": "none"}, "notes_on_the_results": {"notes": ["Charges from +2 to −2 were calculated, in a supercell of 48 atoms whose images lie 12.2 Å apart. There, at one mean-value k-point, away from Γ, VASP relaxed 14 defect structures with PBEsol, and then, with r²SCAN+rVV10, the best at each charge that the defect held. A relaxation stops, often at its first step in the second functional, once it is predicted to gain under 4 meV more in the first or 8 meV in the second, and that gain is counted. One that runs out of steps may have up to 50 meV left. The size correction (after Kumagai and Oba) uses a static permittivity of 13.3 to 13.8 by axis. Across a direct gap of only 0.54 eV that permittivity may be too large, and so the correction too small.", "VASP then ran HSE06 on two of the defect's structures and on the perfect cell, with the atoms held. Those are the states that were stable in r²SCAN or might become so, and the hybrid hasn't tested any other charge. The valence-band top is the perfect cell's highest level, moved by r²SCAN's step from its k-point to the true top, and the gap of 0.8 eV is HSE06's by our DFT code. These values leave out spin–orbit coupling, which narrows the ground state's gap by 0.23 eV.", "A carrier is widely spread in the hybrid. In so small a cell its exchange with itself and the size correction then make its level too deep, so that isn't settled. In our tests such acceptors came out 0.15 to 0.35 eV deeper than measured.", "As the Fermi level rises through the gap, the defect's charge goes from 0 to −1, then −2. (0/−1) isn't settled: at a charge of 0, a further hole may well be held like the one before it, but this method can't show by how much. (−1/−2) isn't settled, and came out 0.44 eV above the valence-band top and 0.38 eV below the conduction-band bottom. It isn't known whether the defect can turn positive.", "Counting from the valence-band top, the study from r²SCAN+rVV10's energies, in the same gap, has (0/−1) not settled; (−1/−2) at 0.42 eV. That study's energy at a charge of −1 isn't plain r²SCAN's, whose self-interaction tends to spread a carrier. The trapped hole's energy is taken from its orbital, as calculated in the same structure without that carrier.", "At a charge of −2, its nearest Sb (at first 2.79 Å away) moves about 0.4 Å inwards, and its 3 nearest Te (at first 2.85 Å away) move about 0.3 Å inwards. At a charge of −1, with one unpaired electron and 61% of the atoms' spin on one Sb, its nearest Sb (at first 2.79 Å away) moves about 0.05 Å outwards, and its 3 nearest Te (at first 2.85 Å away) move about 0.3 Å inwards.", "At a charge of −1 a carrier has a wide orbital, which in so small a cell gains up to 0.08 eV too much by exchange with itself, so it may be bound that much less. With self-interaction taken out, the study in r²SCAN traps a hole 0.42 eV from the valence-band top, at a charge of −1. Methods can differ by half an eV or more on such a carrier, even on one structure."]}, "run_times": {"this_property": ["Our DFT code, r²SCAN single point, 2 runs (4 atoms): 4 s (64 k-points) and 8 s (256 k-points) on 4 vCPUs (Intel Xeon 6975P-C).", "Our DFT code, r²SCAN single point with band energies, 3 runs (4 atoms, 196 k-points): from 5 s (bands at 3 k-points) to 24 s (bands at 98 k-points) on 4 vCPUs, summing to 34 s.", "Our DFT code, HSE06 single point (4 atoms, 108 k-points): 27 s on 16 vCPUs (AMD EPYC).", "Our DFT code, r²SCAN DFPT Γ-point phonons, permittivity and Born charges with their ground state (4 atoms, 256 k-points, further k-points of its own for the field's response): 2.1 min on 4 vCPUs (Intel Xeon 6975P-C).", "pydefect, finite-size charge corrections, 15 runs: 2 to 3 s each on 4 vCPUs, summing to 35 s.", "Its runs, timed or not, include those on the perfect crystal, and the semilocal search for the defect's structures."]}}